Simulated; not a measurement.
{"formula": "ZrCuGe2", "space_group": "P4/nmm", "property": "dilute substitutional solute", "of": {"solute": "Rh"}, "method": {"name": "r²SCAN supercell, relaxed in a fixed cell and corrected for its strain", "program": "dft", "known_error": "In pure non-magnetic metals, plain r²SCAN missed 22 measured heats of solution by 0.13 eV on average and up to 0.5, 32 changes of volume by 0.6 Å³ and up to 3.8, with transition metals' the worst, and 18 bindings with a vacancy by 0.07 eV and up to 0.2, and all three heats at saturation were 0.3 to 0.7 eV too high; no compound was checked."}, "notes": ["One atom of Rh took the place of one of Cu or Ge or Zr in a supercell of 64 atoms that repeats every 10.7 Å, and the atoms were relaxed in the fixed cell. Each of four unlike sites was calculated.", "An element's sites are numbered in the order in which the structure lists them."], "values": {"replaces": "Cu", "heat_of_solution_from_its_element_eV": -0.48, "chemical_potential_of_the_replaced_atom_for_that_heat_from_its_element_eV": -0.12, "heat_of_solution_at_saturation_eV": 0.64, "change_of_volume_Å3_per_solute_atom": 3.5}, "structure": {"origin_choice": 2, "cell": {"a": 3.788, "c": 9.2}, "sites": [["Zr", "2c", 0.25, 0.25, 0.2624], ["Cu", "2a", 0.75, 0.25, 0], ["Ge", "2b", 0.75, 0.25, 0.5], ["Ge", "2c", 0.25, 0.25, 0.8293]], "relaxed_in": "r²SCAN", "starting_structure": "a calculated one from the Materials Project"}, "ground_state": {"method": "r²SCAN", "program": "dft", "energy_above_hull_meV_per_atom": 0, "magnetic_order": "none"}, "notes_on_the_results": {"notes": ["Its heat of solution on Cu is −0.48 eV, counted from fcc Rh (space group Fm-3m), so dissolving it gives off heat. That is for the growth of the host that favours the solute most, with a chemical potential, counted from the element at 0 K, of −0.12 eV for Cu, in equilibrium with solid Zr₂CuGe₄ from the Materials Project. The heat would be 0.19 eV on Ge1, 0.39 eV on Zr and 1.33 eV on Ge2, in the growth that favours each. So those differences needn't be site preferences. The Rh prefers the site of Cu to that of Ge1 by 0.79 eV where the host is grown poorest in Cu, the site of Cu to that of Ge1 by 0.56 eV where it is poorest in Ge, and the site of Cu to that of Ge1 by 0.68 eV where it is poorest in Zr. At saturation the heat on Cu is 0.64 eV, with chemical potentials, counted from the elements at 0 K, of −1.12 eV for Rh and −0.12 eV for Cu, in equilibrium with elemental Ge, solid Zr₂CuGe₄ from the Materials Project and solid Zr₄Rh₇Ge₆ (structure by analogy). That heat depends on how stable solid Zr₄Rh₇Ge₆ really is, for which only a predicted structure was used. The higher the heat at saturation, the less dissolves.", "With the Rh on Cu, relaxing moves the nearest atoms: 4 Ge by 0.01 Å outwards; 4 Cu by 0.02 Å outwards. The Rh stays on the site, and as nearest neighbours has 4 Ge at 2.47 Å and 4 Cu at 2.69 Å. By the cell's stress and the host's bulk modulus, each atom of Rh would swell the crystal by 3.5 Å³, or 22% of a mean atom's volume. The Rh has next to no moment.", "On Ge1 the Rh would change the volume by −1.3 Å³, and has 4 Ge at 2.60 Å and 4 Zr at 2.88 Å. On Zr it would change the volume by −6.5 Å³, and has 8 Ge at 2.64 to 2.86 Å and 4 Cu at 3.36 Å. On Ge2 it would change the volume by −0.3 Å³, ends 0.77 Å off the site, and has 4 Zr at 2.76 Å, 4 Cu at 2.79 Å and 4 Ge at 2.92 Å.", "No site between the atoms was calculated. Each cell was relaxed again after the Rh had been pushed 0.3 Å off its place, so that no symmetry could hold it. That gained no more than 0.02 eV. A lower form may still have been missed. Zero-point motion and the entropy of vibrations are left out."]}, "run_times": {"this_property": ["Choice of a supercell: 4 s on 16 vCPUs (AMD EPYC).", "r²SCAN single point, 3 runs (8 atoms, 1,024 k-points): 16 to 18 s each on 4 vCPUs (AMD EPYC), summing to 52 s.", "r²SCAN single point, 8 runs (64 atoms): from 48 s (16 k-points, spin-polarised) to 1.7 min (128 k-points) on 16 vCPUs (AMD EPYC), summing to 9.9 min.", "r²SCAN relaxation in a fixed cell, 12 runs (64 atoms, 16 k-points): from 31 s (4 steps) to 1.9 min (6 steps) on 16 vCPUs (AMD EPYC), summing to 11 min.", "Together these used 5.7 vCPU-hours.", "Its runs, timed or not, include those on the perfect crystal, but not any shared ones behind its elements' energies and its competing phases."]}}